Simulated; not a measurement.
{"formula": "Cr2GeVS6", "space_group": "R3", "property": "magnetic ordering temperature, exchange couplings and magnons", "method": {"name": "r²SCAN linear response, with a classical Monte Carlo", "program": "The DFT code and UppASD 6.0.2"}, "notes": ["These values belong to the calculated collinear order, which may well not be the real one, and another order would have others.", "The spins are turned slightly, with all the electrons free to relax, and the energy is mapped on E = −Σ J e·e over pairs of unit vectors, so a positive J favours parallel spins.", "The model leaves out anisotropy, which can hold a collinear order against a small gain.", "The Curie–Weiss temperature is much rougher than an ordering temperature, and can have the wrong sign where couplings compete.", "A coupling's neighbours are the number of such pairs that an atom of its first site has, on average.", "An element's sites are numbered as they come in the structure.", "The remaining notes are on the crystal's structure and ground state.", "r²SCAN can choose the wrong magnetic order, or give one to a crystal that really has none."], "caution": "Some of these results are doubtful; see the notes after them.", "structure": {"cell": {"a": 6.077, "c": 16.396}, "sites": [["Cr", "3a", 0, 0, 0], ["Cr", "3a", 0, 0, 0.5012], ["Ge", "3a", 0, 0, 0.1926], ["V", "3a", 0, 0, 0.6907], ["S", "9b", 0.0086, 0.6967, 0.0944], ["S", "9b", 0.0071, 0.3134, 0.5933]], "relaxed_in": "r²SCAN", "starting_structure": "a calculated one from the Alexandria database"}, "values": {"neel_temperature_K": null, "mean_field_temperature_K": null, "curie_weiss_temperature_K": -46, "model_keeps_the_order": false, "magnon_bandwidth_meV": null, "mean_spins_with_what_they_induce_μB": {"Cr1": 2.87, "Cr2": 2.82, "V": 2.5}, "chief_couplings": [{"pair": "Cr2–V", "distance_Å": 3.11, "neighbours": 1, "spins": "opposed", "J_meV": -28.7}, {"pair": "Cr2–V", "distance_Å": 4.23, "neighbours": 3, "spins": "33% opposed", "J_meV": 5.7}, {"pair": "Cr1–V", "distance_Å": 3.53, "neighbours": 1, "spins": "opposed", "J_meV": -7.5}, {"pair": "Cr1–V", "distance_Å": 3.53, "neighbours": 1, "spins": "opposed", "J_meV": -5.3}, {"pair": "Cr1–V", "distance_Å": 3.53, "neighbours": 1, "spins": "parallel", "J_meV": 1.8}, {"pair": "Cr1–V", "distance_Å": 5.07, "neighbours": 1, "spins": "parallel", "J_meV": -6.7}, {"pair": "Cr1–Cr2", "distance_Å": 4.44, "neighbours": 3, "spins": "33% opposed", "J_meV": 3.4}, {"pair": "Cr1–Cr2", "distance_Å": 4.46, "neighbours": 3, "spins": "33% opposed", "J_meV": 6.2}, {"pair": "V–V", "distance_Å": 6.08, "neighbours": 6, "spins": "67% opposed", "J_meV": {"from": -6.2, "to": -4.5}}]}, "ground_state": {"method": "r²SCAN", "program": "dft", "energy_above_hull_meV_per_atom": null, "magnetic_order": "antiferromagnetic"}, "notes_on_the_results": {"notes": ["In this calculation it is an insulator, with a gap of 0.40 eV. That is judged on a k-mesh, between whose points so narrow a gap may close.", "All of one atom's couplings add up to: Cr1 +20.7, Cr2 +48.2, V +60.7 meV. In such a sum each counts as positive where it favours this order. The model fades them out between 7 and 14 Å, and each sum is of the faded ones, though the chief couplings are given whole. Pairs that the crystal's symmetry relates have different couplings in this order, which no Heisenberg model on a rigid lattice would give. One cause may be that the order strains the cell, so that the pairs' lengths differ from those listed by up to 0.04 Å. The couplings are therefore averaged, and then add up to: Cr1 +9.54, Cr2 +46.2, V +51.6 meV. In the model, parallel spins lie 26 meV per spin above this order, with the structure held.", "Cooled in UppASD, the model ends in a spiral or canted state, 1.6 meV per spin below this order. That gain is 8.3% of the cooled state's energy. In that state the Cr2–V pairs at 4.23 Å that are parallel in this order have a mean cosine of −0.05, and the Cr1–Cr2 pairs at 4.46 Å that are opposed in this order have a mean cosine of +0.97. That is for the averaged couplings. With those that were calculated, a small turn lowers this order's energy.", "In a classical Monte Carlo (UppASD) the cooled state orders at 51 K, against 186 K in mean field. Since that state isn't the collinear order that was calculated, neither of its temperatures is given as a value. Couplings from small turns may not hold so far from the calculated order, so they suggest only that turning some spins would lower it.", "The response is on a k-mesh of 80 points, with a smearing of 0.05 eV.", "With the same couplings, quantum spins that all had one S would have mean-field and Curie–Weiss temperatures (S + 1)/S times as large as these classical ones. But the model's moments differ in size, and if the real spins do too, no such factor holds.", "For Cr, Mn, Fe and Ni, r²SCAN's couplings are usually too strong (judging by Alaei et al., arXiv:2504.15764). Classical spins order too low, which partly hides that in the temperature.", "The remaining notes are on the crystal's structure and ground state.", "The energy above the hull isn't given, since it didn't pass our checks.", "In its magnetic order, a distortion strains the crystal by up to 0.5% and shifts atoms by up to 0.02 Å, which is averaged out in the structure that is given.", "Without a U, the gap in r²SCAN of a compound with moments on an open d shell can be several times too narrow."]}, "run_times": {"this_property": ["r²SCAN single point (20 atoms, 48 k-points, spin-polarised, light settings): 11 s on 16 vCPUs (AMD EPYC).", "r²SCAN single point with exchange couplings (20 atoms, 80 k-points, spin-polarised): 7.5 min on 16 vCPUs (Intel Xeon).", "UppASD, classical Heisenberg Monte Carlo temperature scan with the model's ground state (6 spins and 580 couplings per cell, supercells of some thousands of spins): 7.4 min on 2 vCPUs (AMD EPYC).", "Together these used 2.3 vCPU-hours."]}}